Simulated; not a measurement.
{"formula": "MnPd7", "space_group": "Fm-3m", "property": "magnetic moments under pressure", "method": {"name": "r²SCAN, from cells of slightly less and more volume with the shape and atoms relaxed, at 0 K", "program": "dft", "known_error": "In our tests of r²SCAN on three strongly magnetic metals, the net moment's fall with pressure was within 12% of the measured one in two of them, but three times too small in YFe₂, and in 29 crystals whose d ln m/d ln V was 1 or more, another meta-GGA found no magnetic order in half, and typically differed by a factor of two in the rest."}, "notes": ["The remaining notes are on the crystal's structure and ground state.", "r²SCAN can give a metal moments that are too large, or that the real one lacks, and can choose the wrong order."], "values": {"log_moment_slope_with_log_volume": 0.35, "hydrostatic_bulk_modulus_GPa": 174}, "structure": {"cell": {"a": 7.816}, "sites": [["Mn", "4a", 0, 0, 0], ["Pd", "4b", 0.5, 0.5, 0.5], ["Pd", "24d", 0, 0.25, 0.25]], "relaxed_in": "r²SCAN", "starting_structure": "a calculated one from the Open Quantum Materials Database"}, "ground_state": {"method": "r²SCAN", "program": "dft", "energy_above_hull_meV_per_atom": 0, "magnetic_order": "ferromagnetic"}, "notes_on_the_results": {"notes": ["With 2% less and more volume (steps of 0.02 in ln V), and the shape and atoms relaxed, in the same magnetic order, the pressure changes by +3.67 and −3.30 GPa, which is a bulk modulus of 174 GPa.", "The integral of the spin density's size, which is 0.85 μB per atom, changes by −0.73% when squeezed and by +0.67% when stretched, so d ln m/d ln V is 0.35. The net moment changes by −0.044 and +0.040 μB per formula unit."]}, "run_times": {"this_property": ["r²SCAN relaxation in a fixed cell, 3 runs (8 atoms, 9×9×9 k-mesh, spin-polarised, 1 step): 7 to 10 s each on 16 vCPUs (AMD EPYC), summing to 26 s."]}}